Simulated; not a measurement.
{"formula": "Ba2Rh2Sn2N", "space_group": "C2/m", "property": "relaxed structure and formation energy", "method": {"name": "r²SCAN", "program": "dft", "known_error": "On alloys and other crystals with few anions or none in our tests, it missed measured formation enthalpies by 0.05 eV per atom and volumes by 1.5% on average. Its competing phases and elements may have used any of our builds. Put on one zero, their energies agreed within 0.13 meV per atom in nine of ten, but about one magnetic run in fifty ended in another state."}, "notes": ["A learned potential took the relaxation's first steps, and DFT finished it. No distortion of lower symmetry was looked for, except any that an order of spins or orbitals brings, so the crystal may be unstable against one.", "The values with spin–orbit coupling rest on a further run, with no atom moved. All the others leave it out.", "The hull is built from a list of measured and predicted phases of these elements, in the same method. Most of those were relaxed by a learned potential and then loosely by DFT, which in a few left the potential's cell as it was.", "In our tests the cohesive energies of 22 transition metals missed by 0.4 eV per atom on average, and a compound carries its elements' errors in proportion.", "The states at the Fermi level are averaged over about 0.1 eV.", "The formation energy is relative to bcc Ba, fcc Rh, grey Sn and N₂ molecules.", "Our list of phases has no other structure of this formula, so none was compared."], "structure": {"cell": {"a": 12.393, "b": 4.408, "c": 7.95, "beta": 124.25}, "sites": [["Ba", "4i", 0.4405, 0, 0.1866], ["Rh", "4i", 0.1699, 0, 0.2314], ["Sn", "4i", 0.1954, 0, 0.593], ["N", "2a", 0, 0, 0]], "relaxed_in": "r²SCAN", "before_relaxation": {"source": "a calculated one from the Alexandria database", "space_group": "C2/m", "cell": {"a": 12.419, "b": 4.471, "c": 8.023, "beta": 124.49}, "sites": [["Ba", "4i", 0.4407, 0, 0.1861], ["Rh", "4i", 0.1717, 0, 0.2328], ["Sn", "4i", 0.1929, 0, 0.5921], ["N", "2a", 0, 0, 0]]}}, "values": {"formation_energy_eV_per_atom": -0.654, "energy_above_hull_meV_per_atom": 27, "cohesive_energy_eV_per_atom": 4.41, "band_gap_eV": 0.0, "states_at_fermi_level_per_eV_per_atom": 0.57, "unenhanced_sommerfeld_coefficient_mJ_per_K2_per_mol_of_atoms": 1.35, "density_g_per_cm3": 6.77, "volume_Å3_per_atom": 25.64, "magnetic_order": "none", "formation_energy_with_spin_orbit_eV_per_atom": -0.654, "band_gap_with_spin_orbit_eV": 0.0, "states_at_fermi_level_with_spin_orbit_per_eV_per_atom": 0.57, "dimensions_of_bonding": 3, "is_polar": false, "nearest_neighbours_Å": {"Rh–N": 1.86, "Rh–Sn": 2.64, "Ba–N": 2.97}, "neighbours": {"Ba": "2 N at 2.97 Å (96° apart), 5 Rh (2 at 3.45, 2 at 3.56 and 1 at 3.57 Å) and 6 Sn at 3.71 to 3.92 Å", "Rh": "1 N at 1.86 Å, 3 Sn (2 at 2.64 and 1 at 2.71 Å) and 5 Ba (2 at 3.45, 2 at 3.56 and 1 at 3.57 Å)", "Sn": "3 Rh (2 at 2.64 and 1 at 2.71 Å), 2 Sn at 3.34 Å and 6 Ba at 3.71 to 3.92 Å", "N": "2 Rh at 1.86 Å (180° apart) and 4 Ba at 2.97 Å [NRh₂Ba₄ octahedron, uneven bonds, angles 84 to 96°]"}, "shortest_distances_of_other_pairs_Å": {"Rh–Rh": 3.72, "Ba–Ba": 3.99}, "lowest_mixture_of_other_formulas": [{"formula": "BaRh2Sn2", "space_group": "I4/mmm", "share_of_atoms": 0.536, "formation_energy_eV_per_atom": -0.663, "structure_is_by_analogy": true}, {"formula": "BaRhN", "space_group": "P4/mmm", "share_of_atoms": 0.214, "formation_energy_eV_per_atom": -0.614, "structure_is_from": "our own calculations"}, {"formula": "BaSn", "space_group": "Cmcm", "share_of_atoms": 0.143, "formation_energy_eV_per_atom": -0.846, "structure_is_from": "the Materials Project"}, {"formula": "BaN2", "space_group": "C2/c", "share_of_atoms": 0.107, "formation_energy_eV_per_atom": -0.68, "structure_is_from": "the Materials Project"}], "energy_above_that_mixture_meV_per_atom": 27}, "notes_on_the_results": {"notes": ["No lower state came from starting with parallel or opposed spins."]}, "run_times": {"relaxation_and_ground_state": ["The learned potential PET-MAD, first guess at the structure, which DFT may not use (7 atoms): 11 s on 4 vCPUs (AMD EPYC).", "r²SCAN single point, 7 runs (7 atoms): from 10 s (192 k-points, light settings) to 27 s (192 k-points, spin-polarised, light settings) on 4 vCPUs (AMD EPYC), summing to 1.8 min.", "r²SCAN single point, 5 runs: from 10 s (14 atoms, 96 k-points, spin-polarised, light settings) to 16 s (14 atoms, 120 k-points, spin-polarised, light settings) on 16 vCPUs (AMD EPYC), summing to 62 s.", "r²SCAN relaxation, 2 runs (7 atoms): 12 s (225 k-points, 6 steps) and 18 s (540 k-points, 5 steps) on 16 vCPUs (AMD EPYC).", "r²SCAN single point with band energies (7 atoms, 240 k-points, bands at 362 k-points): 11 s on 16 vCPUs (AMD EPYC).", "r²SCAN single point with density of states (7 atoms, 108 k-points, 864-point k-mesh for the density of states): 10 s on 16 vCPUs (AMD EPYC).", "r²SCAN+SOC single point with density of states (7 atoms, 108 k-points, 864-point k-mesh for the density of states): 29 s on 16 vCPUs (AMD EPYC).", "Together these used 46 vCPU-minutes."]}}